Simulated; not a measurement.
{"formula": "AgRh(SO4)2", "space_group": "C2/m", "property": "lattice thermal conductivity", "of": {"temperature_K": 300}, "method": {"name": "harmonic phonons by finite displacements in r²SCAN", "program": "Our DFT code for the forces and phonopy 4.13 for the interpolation, with our own scripts for the force constants and sums", "known_error": "In our tests of r²SCAN, 11 of 136 crystals with a measured structure had an imaginary mode, and in 7 crystals whose lowest mode was at 20i to 73i cm⁻¹, VASP's lay within 9 cm⁻¹ of it."}, "notes": ["Wavevectors q are in the reciprocal axes of the conventional cell.", "The remaining notes are on the crystal's structure and ground state.", "r²SCAN puts Cu's and Ag's filled d levels too high, so such a compound's gap is typically 0.8 to 1.5 eV too narrow, and can close."], "values": {"conductivity_W_per_m_K": null}, "structure": {"cell": {"a": 7.941, "b": 5.17, "c": 7.276, "beta": 93.01}, "sites": [["Ag", "2a", 0, 0, 0], ["Rh", "2c", 0, 0, 0.5], ["S", "4i", 0.3664, 0, 0.7134], ["O", "4i", 0.2534, 0, 0.5452], ["O", "4i", 0.2878, 0, 0.8874], ["O", "8j", 0.0211, 0.2646, 0.2943]], "relaxed_in": "r²SCAN", "starting_structure": "a calculated one from the Materials Project"}, "ground_state": {"method": "r²SCAN", "program": "our DFT code", "energy_above_hull_meV_per_atom": 0, "magnetic_order": "none"}, "notes_on_the_results": {"notes": ["No conductivity was calculated, since the Boltzmann equation needs every phonon to be real.", "There are imaginary modes at 2 of the 6 wavevectors that were calculated. The lowest calculated mode is 35i cm⁻¹ at q = (0, 0, 1/2). It has 68% of its kinetic energy on O and 32% on Ag. O moves furthest. So the crystal would distort at 0 K, unless zero-point motion prevents it. Heat can make such a structure stable, which harmonic phonons can't show. The interpolation between the waves goes down to 49i cm⁻¹, which may be its own error."]}, "run_times": {"this_property": ["Our DFT code, r²SCAN single point (12 atoms, 192 k-points): 18 s on 4 vCPUs (AMD EPYC).", "Our DFT code, r²SCAN single point, 100 runs: from 6 s (12 atoms, 192 k-points) to 23 s (24 atoms, 96 k-points) on 16 vCPUs (AMD EPYC), summing to 24 min.", "Our DFT code, r²SCAN DFPT permittivity and Born charges with their ground state (12 atoms, 96 k-points, further k-points of its own for the field's response): 21 s on 16 vCPUs (AMD EPYC).", "phonopy, phonon spectrum and thermal properties from given force constants (12 atoms): 4 s on 4 vCPUs (AMD EPYC).", "phonopy, phonon density of states from given force constants (12 atoms): 2 s on 4 vCPUs (AMD EPYC).", "Together these used 6.4 vCPU-hours."]}}